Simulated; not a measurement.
{"formula": "BaNi2As4", "space_group": "Immm", "property": "orbital make-up of the electronic states", "method": {"name": "r²SCAN, with Löwdin's projections of the states", "program": "our DFT code", "known_error": "In our tests on 61 crystals, our DFT code and VASP agreed within 0.05 eV on a centre and 1 point on a share nine times in ten, but another choice of orbitals often changes a share by 10 to 60% of itself, and typically moves a centre by 0.1 eV, or by 0.3 for an early metal's d and 0.7 for a metal's p."}, "notes": ["Our DFT code projects the states on free atoms' orbitals, made orthogonal by Löwdin's method, and our own script averages over energy, so counts and shares are approximate.", "A shell's centre is the mean energy of the middle 80% of its filled states, over all its element's atoms, and its marks are the means around their 10% and 90% points. Its count includes its share of the bonds, so a formally empty shell has one too.", "Energies are from the Fermi level, and states are counted down to −12 eV, or −17 for Ba 5p, As 4s and As 4p. A shell may have gaps between its marks, so its centre is a mean and needn't be a level. Weight in a distant band can pull a mark far out, and the centre too.", "Densities of states are of both spins, and are converged to about 5%, except beside narrow peaks and in dips. Those at the Fermi level are averaged over about 0.1 eV, so beside a steep edge they take in its tail.", "The rest of the states lies in shells that aren't named, such as most elements' outer s, or in no orbital, as between the atoms. Most metals' empty p shells aren't projected on, so their neighbours' counts and shares take in part of that weight.", "The empty d shell of Ba is projected on for the shares, and not for the counts.", "The d shell of Ba is wide enough to take in part of the neighbours' states, so its weight at the Fermi level can be too high.", "These states are calculated without spin–orbit coupling, which would split Ba 5p."], "structure": {"cell": {"a": 6.068, "b": 6.785, "c": 7.157}, "sites": [["Ba", "2a", 0, 0, 0], ["Ni", "4f", 0.2199, 0.5, 0], ["As", "4h", 0, 0.233, 0.5], ["As", "4j", 0.5, 0, 0.2439]], "relaxed_in": "r²SCAN", "starting_structure": "a calculated one from the Alexandria database"}, "values": {"filled_shells": {"Ba 5p": {"electrons_per_atom": 6.0, "centre_eV": -14.1, "lower_mark_eV": -14.6, "upper_mark_eV": -13.2}, "Ni 3d": {"electrons_per_atom": 8.9, "centre_eV": -2.27, "lower_mark_eV": -3.9, "upper_mark_eV": -0.9}, "As 4s": {"electrons_per_atom": 1.7, "centre_eV": -11.64, "lower_mark_eV": -14.3, "upper_mark_eV": -6.3}, "As 4p": {"electrons_per_atom": 3.7, "centre_eV": -4.02, "lower_mark_eV": -7.9, "upper_mark_eV": -1.2}}, "states_at_the_fermi_level_per_eV_per_atom": 0.27, "mean_states_per_eV_per_atom_in_ranges_from_the_fermi_level": {"−1.5 to 0 eV": 0.61, "−0.3 to 0 eV": 0.3, "0 to 0.3 eV": 0.33, "0 to 1.5 eV": 0.5}, "shares_at_the_fermi_level_percent": {"As 4p": 43, "Ni 3d": 40, "Ba 5d": 6, "As 4s": 4, "the rest": 7}, "states_at_the_fermi_level_per_eV_per_atom_of_its_element": {"Ba 5d": 0.11, "Ni 3d": 0.38, "As 4s": 0.02, "As 4p": 0.2}}, "ground_state": {"method": "r²SCAN", "program": "our DFT code", "energy_above_hull_meV_per_atom": 53, "magnetic_order": "none"}, "notes_on_the_results": {"notes": ["Within 1.5 eV of the Fermi level the density of states, per eV and atom and averaged over about 0.1 eV, is highest (1.00) at −1.30 eV. Within 1.5 eV of the Fermi level it is lowest (0.27) at +0.05 eV."]}, "run_times": {"this_property": ["Our DFT code, r²SCAN single point with density of states, 2 runs (7 atoms, 8×8×8 k-mesh, 15×15×15 k-mesh for the density of states): 17 to 18 s each on 16 vCPUs (AMD EPYC).", "Of these, the runs added for the analysis of the shells (methods run: r²SCAN) used 4.5 vCPU-minutes.", "Of these, the runs added for the analysis of the Fermi level (methods run: r²SCAN) used 4.8 vCPU-minutes.", "A calculation may also rest on runs that weren't added for it."]}}